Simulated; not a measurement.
{"formula": "RbKAl2Sn2", "space_group": "P4mm", "property": "optical response and colour of a metal", "method": {"name": "r²SCAN", "program": "dft", "known_error": "In our tests on 21 metals, its reflectance near 633 nm missed the measured one by 4 percentage points in the median, but by 19 to 28 in copper, TiN and AuAl₂, and in an earlier test by 38 in VN."}, "notes": ["The spectrum is that of independent particles, without local fields or spin–orbit coupling. The free electrons' damping isn't calculated, but taken as 0.1 eV. The transitions between bands are smeared by 0.1 eV, and their lifetimes, which would smooth peaks and dips, are left out.", "A reflectance is a flat surface's at normal incidence, and the colour is that of its mirror reflection in daylight. They and ε are means over polarisations. The film is free-standing and has that mean ε, and the sunlight is AM1.5G. The sphere is far smaller than the wavelength, and a value for a range is a mean over photon energy. The dip is the lowest clear local minimum from 390 to 750 nm, and its place is only rough.", "The lowest plasmon is taken as the first energy at which ε₁ rises through zero with an ε₂ under 2, or under 5 if that zero is sharp. The strongest peak of energy loss can lie far higher. Over 8 eV ε₁ often grazes zero, so the plasmon can be many eV wide, and another zero could have counted. Its energy hasn't been tested against measurement."], "structure": {"cell": {"a": 4.616, "c": 8.834}, "sites": [["Rb", "1a", 0, 0, 0], ["K", "1b", 0.5, 0.5, 0.3131], ["Al", "2c", 0.5, 0, 0.6444], ["Sn", "1a", 0, 0, 0.4555], ["Sn", "1b", 0.5, 0.5, 0.8315]], "relaxed_in": "r²SCAN", "starting_structure": "a calculated one from the Open Quantum Materials Database"}, "values": {"unscreened_plasma_energy_of_free_electrons_eV": 2.77, "least_unscreened_plasma_energy_over_polarisations_eV": 0.23, "polarisation_of_plasmon_and_onset": "across c", "lowest_plasmon_eV": 10.35, "interband_onset_eV": null, "reflectance_percent": {"450 nm": 45, "550 nm": 55, "633 nm": 48, "650 nm": 46}, "permittivity_at_633_nm": {"ε1": 25, "ε2": 15}, "dip_in_reflectance": {"wavelength_nm": 440, "reflectance_percent": 45}, "interband_ε2": {"0.5 eV": 2.8, "0.75 eV": 4.2, "1 eV": 4.0, "1.25 eV": 3.6, "1.5 eV": 2.5, "2 eV": 19, "3 eV": 19, "5 eV": 4.1}, "colour_CIELAB": {"L*": 78, "a*": -5, "b*": 7, "C*": 9}, "sunlight_absorbed_by_an_opaque_piece_percent": 57, "daylight_through_a_10_nm_film_percent": 20, "width_of_hyperbolic_range_eV": 0.41, "absorption_of_a_small_sphere_in_water_um2_per_um3": {"400 to 700 nm": 10, "700 to 1350 nm": 3.7}, "mean_interband_ε2_from_800_to_2500_nm": 3.6}, "ground_state": {"method": "r²SCAN", "program": "dft", "energy_above_hull_meV_per_atom": 33, "magnetic_order": "none"}, "notes_on_the_results": {"notes": ["The free electrons' plasma energy is 2.77 eV (3.4 across c and 0.2 along c). The plasmon is given for light polarised across c, where the crystal conducts best. That polarisation's ε₁ first rises through zero at 0.93 eV, but with an ε₂ of 7.1 that is too damped to count as a plasmon. The lowest zero that is sharp, or has little loss, is the plasmon at 10.35 eV.", "Up to 8 eV, the mean ε₂ of the transitions between bands has local peaks of 26 at 2.2 eV, 19 at 3.0 eV and 16 at 4.0 eV. For light polarised across c, the ε₂ of the transitions between bands is already over 1 at 0.3 eV, the lowest energy that is looked at, so no onset is given. A clear window, in which it stays under 1 just above the plasmon, is looked for only where the plasmon lies under 5 eV.", "At 633 nm, by axis, ε is 28 + 20i across c and 21 + 3.9i along c. Depending on the polarisation, it reflects 52% across c and 41% along c, a contrast of 11 points.", "Between 0.5 and 5 eV, a small sphere of it in water absorbs with its most prominent peak at 0.88 eV, where its cross-section for each volume is 8.1 μm² per μm³ and ε is −1.8 + 7.4i for the polarisation that absorbs most. By 5 eV that cross-section has risen further, to 101. The sphere's plasmon needs ε₁ near −3.5 and a small ε₂.", "From 0.3 eV, the lowest energy that is looked at, to 0.71 eV the crystal is hyperbolic: ε₁ is negative for one polarisation and positive for another, and in both larger in size than ε₂. The loss matters least at 0.40 eV, where ε is −63 + 21i across c and 11 + 0.52i along c. Its upper end is set by the negative ε₁, and just beyond it ε is −9.1 + 9.2i across c."]}, "run_times": {"this_property": ["r²SCAN single point with independent-particle optics (6 atoms, 300 k-points, 75-point k-mesh for the optics, 78 bands, k·p interpolation between the k-points): 47 s on 4 vCPUs (Intel Xeon)."]}}